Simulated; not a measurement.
{"formula": "AgAl3As2Se2", "space_group": "P-4m2", "property": "self-trapping of a carrier as a small polaron", "of": {"carrier": "hole"}, "method": {"name": "r²SCAN supercell at one k-point, searched from several distortions in PBEsol, with the carrier's self-interaction avoided by taking its energy from an orbital of the distorted, neutral cell and its forces from a run with a twentieth of it, and corrected for the cell's size", "program": "VASP 6.6.1, with our DFT code for the permittivities, and pydefect 0.10.1 for the correction", "known_error": "In 34 cases in oxides and halides, of which only three were free holes, it agreed with measurement on whether a carrier traps itself."}, "notes": ["A starting distortion around a single atom was calculated for Se, Ag and As, and for no other element.", "Only a few of the crystal's bonds and sites were distorted, so a trap elsewhere isn't ruled out.", "The remaining notes are on the crystal's structure and ground state.", "r²SCAN puts Cu's and Ag's filled d levels too high, so such a compound's gap is typically 0.6 to 1.1 eV too narrow, and can close."], "caution": "Some of these results are doubtful; see the notes after them.", "structure": {"cell": {"a": 3.989, "c": 11.963}, "sites": [["Ag", "1a", 0, 0, 0], ["Al", "1d", 0, 0, 0.5], ["Al", "2f", 0.5, 0.5, 0.2622], ["As", "2g", 0, 0.5, 0.3806], ["Se", "2g", 0, 0.5, 0.8536]], "relaxed_in": "r²SCAN", "starting_structure": "a calculated one, made by putting other elements into a structure from the Materials Project or the Crystallography Open Database and relaxing it with the learned potential PET-OMat"}, "values": {"trapping_energy_eV": 0.0}, "ground_state": {"method": "r²SCAN", "program": "our DFT code", "energy_above_hull_meV_per_atom": 18, "magnetic_order": "none"}, "notes_on_the_results": {"notes": ["The supercell has 64 atoms, and its images lie 11.3 Å apart. In that cell, at one mean-value k-point, away from Γ, VASP relaxed five starting distortions with PBEsol, in which none bound the hole, and then the likeliest of them with r²SCAN. In r²SCAN, at that k-point, the undistorted cell's highest filled orbital is 51% on Se, 30% on Ag and 19% on As, counting only what lies within spheres about the atoms.", "No self-trapped hole was found. Held on and around one Se (one with 2 Ag and 2 Al neighbours), it costs 0.07 eV more than a free hole at the valence-band top, and is on the verge of spreading out. So the trapping energy is given as 0, though that cost is within this method's error. A large polaron, wider than the cell, isn't ruled out."]}, "run_times": {"this_property": ["Our DFT code, r²SCAN single point (8 atoms, 50 k-points): 8 s on 4 vCPUs (AMD EPYC).", "Our DFT code, r²SCAN DFPT Γ-point phonons, permittivity and Born charges with their ground state (8 atoms, 100 k-points, further k-points of its own for the field's response): 30 s on 16 vCPUs (AMD EPYC).", "pydefect, finite-size charge corrections, 3 runs: 3 to 5 s each on 4 vCPUs (AMD EPYC), summing to 11 s."]}}